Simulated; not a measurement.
{"molecule": "SiMe(OH)3", "what": "The cross section and rate for the ionisation of trihydroxy(methyl)silane by electrons, with its polarisability, in the gas", "formula": "CH6O3Si", "ligands": {"Me": "methyl", "OH": "hydroxo"}, "about": "Each species is calculated as one molecule in vacuum, in its lowest form found. Molecules are chosen to fill series, and some have never been made.", "series": ["The ions of MMe(OH)3, in the gas", "The ions of Si(OH)3X, in the gas", "The ions of SiMeX3, in the gas", "The ions of SiMe₄₋ₙ(OH)ₙ, in the gas", "The ions of SiMe(OH)ₙ, in the gas"], "method": {"structure": "The lowest form found of the neutral, a singlet, from starts that the learned potential OrbMol-v2 proposed. It was relaxed in ωB97X-D3(BJ), in PySCF.", "cross_section": "The binary-encounter-Bethe (BEB) model of Kim and Rudd (Phys. Rev. A 50, 3954), a formula with no fitted constant, on the binding and kinetic energies of Hartree–Fock orbitals from PySCF 2.15.1. Those are in def2-TZVP. The level with the largest share (92%) of the orbital that ωB97X-D3(BJ)'s ion lacks is moved to ωB97M-V's vertical ionisation energy, as is any that lies above that, and the others keep Hartree–Fock's energies, which are often too deep. The rates depend strongly on those levels, so they're rougher than the peak. It's the total over all the ions that a collision gives, but leaves out excitation followed by autoionisation. Orbitals of like energies are listed together. Atoms beyond Ne have that basis uncontracted, and SBKJC core potentials, after Huo and Kim (Chem. Phys. Lett. 319, 576). Ionisation from those cores is left out.", "on_G₀W₀'s_levels": "The same sum, on ωB97X-D3(BJ)'s orbitals in that basis, with their binding energies from PySCF's G₀W₀ (density-fitted, by analytic continuation), and with no level moved. Each estimates a band of the photoelectron spectrum, without spin–orbit coupling, though beyond about 20 eV a real band often breaks up into satellites. Levels that DFT puts deeper than 40 eV only keep DFT's energies, and are marked so. A level's make-up is Löwdin's, in the free atoms' orbitals.", "dipole_and_polarisability": "ωB97M-V without its VV10 term, in PySCF, with all electrons in x2c-TZVPPall and diffuse functions. The polarisability is the electronic part alone, from the dipole in small static fields."}, "checks_against_measurements": ["On 13 measured peak cross sections of main-group molecules (etchants, CO2 and halides of Si, Ga, Ge and Sn), BEB on Hartree–Fock's levels is off by a mean of 1.54 Å² (20.6%), and it misses the limits that were set beforehand (20% in values, 50% in their differences, and 85% of those with the right sign). Its mean signed error is -9.8%, and its largest is 3.71 Å². Its differences between related molecules are 38% off, and 10 of the 11 that are clearly not zero have the right sign. On those 13, BEB on G₀W₀'s levels is off by 22.7%, and misses the limits too. On 7 more (alcohols, oxides of nitrogen and C2H2), which are too few to judge, the two are off by 12.5% and 20.6%, or 16.1% and 19.5% with a rough value for SiMe4.", "The rates, and the cross sections away from the peak, aren't checked.", "On 240 measured photoelectron bands up to 20 eV, of 50 small closed-shell molecules with no metal (matched in order), G₀W₀ is off by a mean of 0.24 eV (1.6%) and at most 1.0 eV, which passes the limit of 3% that was set beforehand. On 58 measured first bands of closed shells, many with heavy atoms, G₀W₀ is off by a mean of 0.15 eV (1.3%) and at most 0.5 eV, which passes the limit of 3% that was set beforehand. Radicals' aren't checked.", "On 16 measured polarisabilities (of hydrides, halides, three metallocenes and OsO4), ωB97M-V is off by a mean of 0.31 Å³ (3.6%), which passes the limit of 6% that was set beforehand, as do its trends. It had no case like this one, so this counts as unchecked."], "vertical_ionisation_energy_eV": {"ωB97M-V": 11.19, "PBE0-D3(BJ)": 10.85, "r²SCAN-D4": 10.52, "B2GP-PLYP-D3(BJ)": 11.25, "CCSD(T)": 11.45}, "Hartree–Fock_orbitals_[binding_eV,kinetic_eV,electrons]": [[12.4, 41.0, 2, "moved to the ionisation energy"], [13.4, 60.7, 2], [13.9, 58.3, 2], [14.6, 55.4, 2], [14.9, 39.8, 4], [15.2, 44.1, 2], [15.8, 45.9, 2], [16.0, 51.5, 2], [19.0, 50.1, 2], [19.4, 48.9, 2], [20.7, 43.1, 2], [25.7, 32.2, 2], [36.1, 73.1, 4], [37.1, 66.8, 2], [304.8, 435.8, 2], [559.3, 794.4, 6]], "BEB_cross_section_Å²": {"12 eV": 0.07, "15 eV": 0.474, "20 eV": 2.41, "30 eV": 5.82, "50 eV": 9.07, "70 eV": 10.1, "100 eV": 10.3, "200 eV": 8.64, "500 eV": 5.3, "1000 eV": 3.27}, "its_peak": {"eV": 88, "Å²": 10.3}, "BEB_rate_coefficient_for_Maxwellian_electrons_m³_per_s": {"kT = 2 eV": {"value": 8.4e-17, "with_the_methods'_highest_and_lowest_ionisation_energies": [7.6e-17, 1.1e-16]}, "kT = 3 eV": {"value": 9.7e-16, "with_the_methods'_highest_and_lowest_ionisation_energies": [9.2e-16, 1.1e-15]}, "kT = 5 eV": {"value": 8.5e-15, "with_the_methods'_highest_and_lowest_ionisation_energies": [8.3e-15, 9.1e-15]}, "kT = 10 eV": {"value": 5.6e-14, "with_the_methods'_highest_and_lowest_ionisation_energies": [5.5e-14, 5.8e-14]}}, "on_G₀W₀'s_levels": {"G₀W₀_levels_[binding_eV,kinetic_eV,electrons,make-up]": [[11.6, 49.3, 2, "54% O 2p, 35% C 2p"], [12.0, 61.6, 2, "92% O 2p"], [12.5, 60.2, 2, "91% O 2p"], [13.1, 57.0, 2, "90% O 2p"], [13.6, 59.4, 2, "84% O 2p"], [14.1, 42.2, 4, "44% O 2p, 29% C 2p"], [14.6, 36.3, 4, "36% C 2p, 34% O 2p"], [17.9, 50.5, 4, "72% O 2p"], [19.3, 43.0, 2, "64% O 2p"], [22.9, 33.0, 2, "50% C 2s, 35% H 1s"], [31.3, 73.8, 4, "74% O 2s"], [32.1, 66.3, 2, "68% O 2s"], [278.9, 435.4, 2, "99% C 1s", "DFT's"], [522.8, 793.8, 6, "100% O 1s", "DFT's"]], "BEB_cross_section_Å²": {"12 eV": 0.0313, "15 eV": 0.834, "20 eV": 3.2, "30 eV": 6.97, "50 eV": 10.5, "70 eV": 11.5, "100 eV": 11.6, "200 eV": 9.62, "500 eV": 5.85, "1000 eV": 3.6}, "its_peak": {"eV": 85, "Å²": 11.7}, "BEB_rate_coefficient_for_Maxwellian_electrons_m³_per_s": {"kT = 2 eV": 1.2e-16, "kT = 3 eV": 1.3e-15, "kT = 5 eV": 1.1e-14, "kT = 10 eV": 6.8e-14}, "agreement": "Its first level, at 11.56 eV, is 3% above ωB97M-V's vertical ionisation energy. Its peak is 13% above that on Hartree–Fock's levels, and its rate at kT = 3 eV is 36% above theirs."}, "in_ωB97M-V": {"dipole_moment_D": 1.4, "mean_polarisability_Å³": 7.27}, "atoms_in_ωB97X-D3(BJ)_Å": "Si 0.000 0.000 0.000; C -1.519 -0.913 0.526; H -1.754 -0.706 1.572; H -2.373 -0.610 -0.085; H -1.390 -1.993 0.408; O 1.294 -0.314 0.978; H 1.596 -1.221 1.044; O 0.269 -0.441 -1.559; H 0.900 0.082 -2.057; O -0.173 1.632 0.085; H 0.321 2.073 0.779", "run_times": ["ωB97X-D3(BJ) relaxations of a neutral species, with its vibrations, and its single points in four functionals and with spin–orbit coupling, and its ions at that structure, its Hartree–Fock orbitals and its dipole in small fields, in PySCF (11 atoms): 452 s on 4 vCPUs (AMD EPYC).", "ωB97X-D3(BJ) single points of a neutral and its cation, with the neutral's Hartree–Fock orbitals and G0W0 levels, in PySCF (11 atoms): 63 s on 4 vCPUs (AMD EPYC)."]}